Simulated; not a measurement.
{"formula": "Dy2O3", "space_group": "Ia-3", "property": "a dopant's or impurity's charge states, levels and formation energy", "of": {"defect": "interstitial Fe"}, "series": ["Guests between the atoms in Dy2O3 (Ia-3)", "Fe between the atoms in different crystals"], "results": {"r²SCAN": {"method": {"name": "r²SCAN supercell at one k-point, searched from several starting structures in PBEsol, corrected for its size, and set against HSE06's band edges", "program": "VASP 6.6.1 for the supercells and the alignment of the band edges, and our DFT code for the host's permittivities, gap in HSE06 and competing phases, with our own scripts for the search, the relaxations and the size correction", "known_error": "As it's run here, against 10 measured levels of interstitials (all in Si or Ge), this method was 0.08 eV off on average, or 7% of the gap (18% at worst), where guessing mid-gap is 27% off. Any that it didn't find in the gap (2) count as at its edge. That passed our mark. The tests of the method as it's run here weren't blind: the calculation, and our rules for which values count, were refined after results on those cases had been seen, though nothing was fitted to them. Formation energies were checked only for 8 interstitial 3d metals in Si, and were 0.43 eV (16%) from measured ones on average, and mostly too low.", "formation_energies": "They are VASP's, all lowered by 0.11 eV, which is our DFT code's difference from it on single points at a charge of +2, each with its own elements. That is because VASP's PAW files here are lighter. For these runs in our DFT code, VASP's structures were stretched evenly by 0.67% in length, to its own lattice for this crystal. At a charge of +5 the shifted energy still lies about 0.26 eV above our DFT code's."}, "values": {"host_band_gap_in_HSE06_eV": 5.45, "stable_charges": [5, 4, 3, 2, 1, 0, -1], "transition_levels": [{"charges": "+5/+4", "above_valence_band_eV": 0.19, "below_conduction_band_eV": 5.26}, {"charges": "+4/+3", "above_valence_band_eV": 0.41, "below_conduction_band_eV": 5.04}, {"charges": "+3/+2", "above_valence_band_eV": 2.04, "below_conduction_band_eV": 3.41}, {"charges": "+2/+1", "above_valence_band_eV": 2.86, "below_conduction_band_eV": 2.59}, {"charges": "+1/0", "above_valence_band_eV": 4.52, "below_conduction_band_eV": 0.93}, {"charges": "0/-1", "above_valence_band_eV": 5.23, "below_conduction_band_eV": 0.22}], "formation_energy_with_fermi_level_at_valence_band_top_eV": {"+5": -5.69, "+4": -5.5, "+3": -5.09, "+2": -3.05, "+1": -0.19, "0": 4.33, "-1": 9.57, "-2": 15.22}, "formation_energy_with_fermi_level_in_mid_gap_eV": 2.4, "growth_for_these_energies": {"favours_the_defect": "most", "chemical_potentials_from_elements_at_0_K_eV": {"Fe": 0.0}, "in_equilibrium_with": ["elemental Fe"]}, "unpaired_electrons": {"+5": 3, "+4": null, "+3": 5, "+2": 4, "+1": 3, "0": 2, "-1": 1}}, "bader_charges": {"method": "Bader's partition of r²SCAN's density in our DFT code, on VASP's structures and spins, in units of e. They are usually much smaller than formal charges. For these runs in our DFT code, VASP's structures were stretched evenly by 0.67% in length, to its own lattice for this crystal.", "by_the_cell's_charge": {"+5": {"guest": 1.85, "nearest_neighbours": [{"element": "O", "count": 6, "mean_charge": -1.2, "in_the_perfect_crystal": -1.44}]}, "+4": {"guest": 1.66, "nearest_neighbours": [{"element": "O", "count": 6, "mean_charge": -1.27, "in_the_perfect_crystal": -1.44}]}, "+3": {"guest": 1.59, "nearest_neighbours": [{"element": "O", "count": 4, "mean_charge": -1.34, "in_the_perfect_crystal": -1.44}]}, "+2": {"guest": 1.25, "nearest_neighbours": [{"element": "O", "count": 6, "mean_charge": -1.41, "in_the_perfect_crystal": -1.44}]}, "+1": {"guest": 0.8, "nearest_neighbours": [{"element": "O", "count": 6, "mean_charge": -1.42, "in_the_perfect_crystal": -1.44}]}, "0": {"guest": 0.35, "nearest_neighbours": [{"element": "Dy", "count": 6, "mean_charge": 2.08, "in_the_perfect_crystal": 2.16}, {"element": "O", "count": 6, "mean_charge": -1.42, "in_the_perfect_crystal": -1.44}]}, "−1": {"guest": -0.13, "nearest_neighbours": [{"element": "O", "count": 2, "mean_charge": -1.38, "in_the_perfect_crystal": -1.44}]}}}, "second_code": {"method": "Our DFT code repeated the stable states in r²SCAN as single points on VASP's structures and spins, with its own PAW files and its own energies of the elements. It then searched each for a lower electronic state, with the spin free and the atoms held. The structures, the band edges, any change in a larger supercell and any hydrogen-like estimate are taken from the first calculation, so those aren't checked. For these runs in our DFT code, VASP's structures were stretched evenly by 0.67% in length, to its own lattice for this crystal.", "levels_above_valence_band": {"(+5/+4)": {"VASP_eV": 0.19, "dft_eV": 0.32, "difference_as_percent_of_the_gap": 2.3}, "(+4/+3)": {"VASP_eV": 0.41, "dft_eV": 0.41, "difference_as_percent_of_the_gap": 0.0}, "(+3/+2)": {"VASP_eV": 2.04, "dft_eV": 2.17, "difference_as_percent_of_the_gap": 2.5}, "(+2/+1)": {"VASP_eV": 2.86, "dft_eV": 2.86, "difference_as_percent_of_the_gap": 0.0}, "(+1/0)": {"VASP_eV": 4.52, "dft_eV": 4.52, "difference_as_percent_of_the_gap": -0.1}, "(0/−1)": {"VASP_eV": 5.23, "dft_eV": 5.08, "difference_as_percent_of_the_gap": -2.7}}, "formation_energy_from_the_elements_in_mid_gap": {"VASP_eV": 2.51, "dft_eV": 2.4, "difference_as_percent": -4.4}, "search_by_charge": {"+5": "It found no state more than 0.05 eV lower.", "+4": "It found no state more than 0.05 eV lower.", "+3": "It found no state more than 0.05 eV lower.", "+2": "It found no state more than 0.05 eV lower.", "+1": "It found no state more than 0.05 eV lower.", "0": "It found no state more than 0.05 eV lower.", "−1": "It found no state more than 0.05 eV lower."}}}, "HSE06": {"method": {"name": "HSE06 supercell at one k-point, with the atoms relaxed from where r²SCAN left them after a search in PBEsol, and also from where the other hybrid did, and corrected for its size", "program": "Our DFT code, after the semilocal runs in VASP 6.6.1, with our own scripts for the search, the relaxations and the size correction", "known_error": "As it's run here, against 9 measured levels of interstitials (all in Si or Ge), this method was 0.13 eV off on average, or 12% of the gap (28% at worst), where guessing mid-gap is 26% off. Any that it didn't find in the gap (2) count as at its edge. That missed our pass mark, since it lacked over a fifth of the levels. It gave no value for 1 more. The tests of the method as it's run here weren't blind: the calculation, and our rules for which values count, were refined after results on those cases had been seen, though nothing was fitted to them."}, "values": {"host_band_gap_eV": 5.46, "stable_charges": [3, 2, 1, 0, -1], "transition_levels": [{"charges": "+3/+2", "above_valence_band_eV": 1.72, "below_conduction_band_eV": 3.74}, {"charges": "+2/+1", "above_valence_band_eV": 3.04, "below_conduction_band_eV": 2.42}, {"charges": "+1/0", "above_valence_band_eV": 4.88, "below_conduction_band_eV": 0.58}, {"charges": "0/-1", "above_valence_band_eV": 5.36, "below_conduction_band_eV": 0.11}], "capture_of_a_carrier": {"charge_before": 1, "captures": "hole", "zero_phonon_line_eV": 3.04, "relaxation_energy_eV": 1.07, "mean_phonon_energy_meV": 53, "huang_rhys_factor": 20.1, "classical_barrier_to_nonradiative_capture_eV": 0.91, "emission_peak_if_radiative_eV": 1.97, "emission_width_at_300_K_eV": 0.64}}}, "DD-RSH-CAM": {"method": {"name": "DD-RSH-CAM supercell at one k-point, with the atoms relaxed from where r²SCAN left them after a search in PBEsol, and also from where the other hybrid did, and corrected for its size", "program": "Our DFT code, after the semilocal runs in VASP 6.6.1, with our own scripts for the search, the relaxations and the size correction", "known_error": "As it's run here, against 9 measured levels of interstitials (all in Si or Ge), this method was 0.23 eV off on average, or 20% of the gap (54% at worst), and mostly too high, where guessing mid-gap is 26% off. Any that it didn't find in the gap (2) count as at its edge. That missed our pass mark, since it lacked over a fifth of the levels. It gave no value for 1 more. The tests of the method as it's run here weren't blind: the calculation, and our rules for which values count, were refined after results on those cases had been seen, though nothing was fitted to them."}, "values": {"host_band_gap_eV": 6.73, "stable_charges": [4, 3, 2, 1, 0, -1], "transition_levels": [{"charges": "+4/+3", "above_valence_band_eV": 0.22, "below_conduction_band_eV": 6.51}, {"charges": "+3/+2", "above_valence_band_eV": 2.9, "below_conduction_band_eV": 3.83}, {"charges": "+2/+1", "above_valence_band_eV": 4.85, "below_conduction_band_eV": 1.87}, {"charges": "+1/0", "above_valence_band_eV": 6.0, "below_conduction_band_eV": 0.72}, {"charges": "0/-1", "above_valence_band_eV": 6.53, "below_conduction_band_eV": 0.2}], "capture_of_a_carrier": {"charge_before": 3, "captures": "electron", "zero_phonon_line_eV": 3.83, "relaxation_energy_eV": 1.45, "mean_phonon_energy_meV": null, "huang_rhys_factor": null, "classical_barrier_to_nonradiative_capture_eV": null, "emission_peak_if_radiative_eV": 2.38, "emission_width_at_300_K_eV": 0.8}}}}, "formation_energy_from_the_elements_in_mid_gap": {"about": "The guest comes from its element at 0 K, and any atom that it replaces returns to its own, so no compound limits their chemical potentials. The Fermi level is in the middle of HSE06's gap, and each method has its own lowest charge there. The elements have r²SCAN's structures and magnetic orders in each method, but for weak moments and moves worth under 0.05 eV, and any change that r²SCAN found in a larger supercell is added in each. Unless it's noted otherwise, the r²SCAN and rev-vdW-DF2 values are VASP's, shifted by our DFT code's difference from it on single points in r²SCAN. The HSE06 value comes from the same code and supercells as its levels, with no dispersion forces. The rev-vdW-DF2 value comes from single points in VASP on r²SCAN's structures and spins, at each charge within 0.5 eV of the lowest in r²SCAN. HSE06's and rev-vdW-DF2's formation energies haven't been checked against measurements. The charge in mid-gap is +2 in r²SCAN, +1 in rev-vdW-DF2.", "r²SCAN": {"program": "VASP, shifted towards our DFT code", "charge": 2, "energy_eV": 2.4}, "HSE06": {"no_value": "It isn't settled in this method."}, "rev-vdW-DF2": {"program": "VASP, shifted towards our DFT code", "charge": 1, "energy_eV": 2.8}, "agreement": {"on_the_sign": "they agree", "spread_eV": 0.4, "spread_as_percent_of_the_mean_size": 15}}, "explaining_quantities": {"about": "These are for the first supercell, and the charges that came out stable, except those whose energy is only an estimate. Each functional relaxes from the last one's structure, and stops once it's predicted to gain under 8 meV more (16 in r²SCAN, after its first step), so distances may be a few hundredths of an Å off its own minimum, or still the last one's. One k-point can split bonds that should be equal, by as much as 6% for a soft centre in a narrow gap, and so a splitting of that size doesn't show a real distortion. A guest's move off its site may be false too. Orbitals are Kohn–Sham ones at the supercell's one k-point, which misses the band edges, and count from that functional's own valence-band top with no correction for the cell's charge, so they aren't transition levels. The nearest atoms needn't all be bonded.", "host_band_edges_on_r²SCAN's_structure_with_the_mean_potentials_aligned": {"r²SCAN": {"valence_band_top_eV": 0.0, "conduction_band_bottom_eV": 4.52}, "HSE06": {"valence_band_top_eV": -0.75, "conduction_band_bottom_eV": 4.7}}, "host_static_permittivity_in_r²SCAN_principal_values": [12.7, 12.7, 12.7], "r²SCAN": {"moments_and_shares": "within VASP's atomic spheres", "by_charge": {"+5": {"nearest_atoms_Å": {"O": [1.88, 1.89, 1.9, 1.9, 1.9, 1.9]}, "largest_move_of_a_host_atom_Å": 0.53, "the_cell's_moment_μB": 3, "moment_on_the_guest_μB": 2.54, "highest_filled_orbital": {"eV": -0.19, "percent_on_the_guest": 0}, "lowest_empty_orbital": {"eV": 0.74, "percent_on_the_guest": 75}}, "+4": {"is_settled": false, "nearest_atoms_Å": {"O": [1.92, 1.92, 1.95, 1.96, 1.96, 1.97]}, "largest_move_of_a_host_atom_Å": 0.49, "the_cell's_moment_μB": 2, "moment_on_the_guest_μB": 1.88, "highest_filled_orbital": {"eV": 0.51, "percent_on_the_guest": 70}, "lowest_empty_orbital": {"eV": 1.31, "percent_on_the_guest": 78}}, "+3": {"nearest_atoms_Å": {"O": [1.86, 1.86, 1.92, 1.93]}, "largest_move_of_a_host_atom_Å": 0.45, "the_cell's_moment_μB": 5, "moment_on_the_guest_μB": 3.85, "highest_filled_orbital": {"eV": -0.03, "percent_on_the_guest": 22}, "lowest_empty_orbital": {"eV": 2.06, "percent_on_the_guest": 79}}, "+2": {"no_atom_moved_in_this_functional": true, "nearest_atoms_Å": {"O": [2.06, 2.06, 2.23, 2.23, 2.25, 2.25]}, "largest_move_of_a_host_atom_Å": 0.32, "the_cell's_moment_μB": 4, "moment_on_the_guest_μB": 3.5, "highest_filled_orbital": {"eV": 1.5, "percent_on_the_guest": 84}, "lowest_empty_orbital": {"eV": 2.59, "percent_on_the_guest": 83}}, "+1": {"no_atom_moved_in_this_functional": true, "nearest_atoms_Å": {"O": [2.25, 2.25, 2.25, 2.25, 2.26, 2.26], "Dy": [2.78, 2.78, 2.78, 2.78, 2.78, 2.78]}, "largest_move_of_a_host_atom_Å": 0.11, "the_cell's_moment_μB": 3, "moment_on_the_guest_μB": 2.83, "highest_filled_orbital": {"eV": 2.58, "percent_on_the_guest": 81}, "lowest_empty_orbital": {"eV": 4.27, "percent_on_the_guest": 73}}, "0": {"nearest_atoms_Å": {"O": [2.3, 2.31, 2.31, 2.32, 2.34, 2.34], "Dy": [2.72, 2.72, 2.72, 2.73, 2.73, 2.74]}, "largest_move_of_a_host_atom_Å": 0.07, "the_cell's_moment_μB": 2, "moment_on_the_guest_μB": 2.24, "highest_filled_orbital": {"eV": 3.53, "percent_on_the_guest": 71}, "lowest_empty_orbital": {"eV": 4.83, "percent_on_the_guest": 6}}, "-1": {"nearest_atoms_Å": {"O": [1.86, 1.86, 2.7], "Dy": [2.41]}, "largest_move_of_a_host_atom_Å": 0.21, "the_cell's_moment_μB": 1, "moment_on_the_guest_μB": 1.62, "highest_filled_orbital": {"eV": 3.7, "percent_on_the_guest": 77}, "lowest_empty_orbital": {"eV": 4.88, "percent_on_the_guest": 55}}}}, "HSE06": {"moments_and_shares": "Hirshfeld's and Voronoi's, in our DFT code", "by_charge": {"+3": {"nearest_atoms_Å": {"O": [1.84, 1.84, 1.91, 1.91]}, "largest_move_of_a_host_atom_Å": 0.45, "the_cell's_moment_μB": 5, "moment_on_the_guest_μB": 3.94, "highest_filled_orbital": {"eV": -0.13, "percent_on_the_guest": 0}, "lowest_empty_orbital": {"eV": 3.56, "percent_on_the_guest": 71}}, "+2": {"nearest_atoms_Å": {"O": [2.06, 2.06, 2.23, 2.23, 2.24, 2.24]}, "largest_move_of_a_host_atom_Å": 0.32, "the_cell's_moment_μB": 4, "moment_on_the_guest_μB": 3.52, "highest_filled_orbital": {"eV": 0.95, "percent_on_the_guest": 75}, "lowest_empty_orbital": {"eV": 4.54, "percent_on_the_guest": 67}}, "+1": {"nearest_atoms_Å": {"O": [2.26, 2.26, 2.26, 2.26, 2.27, 2.27], "Dy": [2.77, 2.77, 2.77, 2.77, 2.77, 2.77]}, "largest_move_of_a_host_atom_Å": 0.11, "the_cell's_moment_μB": 3, "moment_on_the_guest_μB": 2.79, "highest_filled_orbital": {"eV": 2.38, "percent_on_the_guest": 79}, "lowest_empty_orbital": {"eV": 5.7, "percent_on_the_guest": 17}}, "0": {"nearest_atoms_Å": {"O": [2.32, 2.32, 2.32, 2.33, 2.34, 2.34], "Dy": [2.72, 2.72, 2.73, 2.73, 2.73, 2.74]}, "largest_move_of_a_host_atom_Å": 0.07, "the_cell's_moment_μB": 2, "moment_on_the_guest_μB": 2.31, "highest_filled_orbital": {"eV": 4.15, "percent_on_the_guest": 53}, "lowest_empty_orbital": {"eV": 5.78, "percent_on_the_guest": 3}}, "-1": {"nearest_atoms_Å": {"O": [1.98, 1.98, 2.42, 2.55]}, "largest_move_of_a_host_atom_Å": 0.19, "the_cell's_moment_μB": 1, "moment_on_the_guest_μB": 2.16, "highest_filled_orbital": {"eV": 4.24, "percent_on_the_guest": 26}, "lowest_empty_orbital": {"eV": 5.85, "percent_on_the_guest": 4}}}}, "DD-RSH-CAM": {"moments_and_shares": "Hirshfeld's and Voronoi's, in our DFT code", "by_charge": {"+4": {"nearest_atoms_Å": {"O": [1.98, 1.99, 2.0, 2.02, 2.03, 2.17]}, "largest_move_of_a_host_atom_Å": 0.5, "the_cell's_moment_μB": 4, "moment_on_the_guest_μB": 4.28, "highest_filled_orbital": {"eV": -0.17, "percent_on_the_guest": 0}, "lowest_empty_orbital": {"eV": 3.35, "percent_on_the_guest": 2}}, "+3": {"nearest_atoms_Å": {"O": [1.84, 1.84, 1.9, 1.9]}, "largest_move_of_a_host_atom_Å": 0.45, "the_cell's_moment_μB": 5, "moment_on_the_guest_μB": 4.2, "highest_filled_orbital": {"eV": -0.12, "percent_on_the_guest": 0}, "lowest_empty_orbital": {"eV": 6.13, "percent_on_the_guest": 61}}, "+2": {"nearest_atoms_Å": {"O": [2.07, 2.07, 2.22, 2.22, 2.23, 2.23]}, "largest_move_of_a_host_atom_Å": 0.31, "the_cell's_moment_μB": 4, "moment_on_the_guest_μB": 3.65, "highest_filled_orbital": {"eV": 0.6, "percent_on_the_guest": 70}, "lowest_empty_orbital": {"eV": 6.99, "percent_on_the_guest": 1}}, "+1": {"nearest_atoms_Å": {"O": [2.26, 2.26, 2.26, 2.26, 2.27, 2.27], "Dy": [2.78, 2.78, 2.78, 2.78, 2.78, 2.78]}, "largest_move_of_a_host_atom_Å": 0.11, "the_cell's_moment_μB": 3, "moment_on_the_guest_μB": 2.88, "highest_filled_orbital": {"eV": 2.68, "percent_on_the_guest": 80}, "lowest_empty_orbital": {"eV": 7.05, "percent_on_the_guest": 2}}, "0": {"nearest_atoms_Å": {"O": [2.26, 2.26, 2.27, 2.37, 2.37, 2.38], "Dy": [2.7, 2.7, 2.7, 2.79, 2.8, 2.8]}, "largest_move_of_a_host_atom_Å": 0.14, "the_cell's_moment_μB": 2, "moment_on_the_guest_μB": 2.71, "highest_filled_orbital": {"eV": 4.68, "percent_on_the_guest": 23}, "lowest_empty_orbital": {"eV": 7.07, "percent_on_the_guest": 3}}, "-1": {"nearest_atoms_Å": {"O": [2.04, 2.04, 2.35, 2.36]}, "largest_move_of_a_host_atom_Å": 0.16, "the_cell's_moment_μB": 1, "moment_on_the_guest_μB": 2.55, "highest_filled_orbital": {"eV": 4.91, "percent_on_the_guest": 19}, "lowest_empty_orbital": {"eV": 7.12, "percent_on_the_guest": 2}}}}}, "structure": {"host": {"relaxed_in": "r²SCAN", "relaxed_by": "VASP 6.6.1", "cell": {"a": 10.599}, "sites": [["Dy", "8a", 0, 0, 0], ["Dy", "24d", 0.2823, 0, 0.25], ["O", "48e", 0.0986, 0.1412, 0.6295]], "starting_structure": "a calculated one from the Materials Project"}, "defect_in_r²SCAN": {"supercell_vectors_Å": [[0.0, 0.0, -10.599], [0.0, 10.599, 0.0], [10.599, 0.0, 0.0]], "the_16_nearest_atoms_from_the_guest_by_charge_Å": {"+5": [["O", -1.16, 1.28, 0.76], ["O", 1.16, -1.28, -0.76], ["O", -0.78, -1.15, 1.29], ["O", 1.28, 0.78, 1.16], ["O", 0.78, 1.15, -1.29], ["O", -1.28, -0.78, -1.16], ["Dy", -0.27, -2.92, -0.02], ["Dy", 0.27, 2.92, 0.02], ["Dy", 2.92, 0.03, -0.27], ["Dy", -2.92, -0.03, 0.27], ["Dy", -0.02, 0.27, 2.92], ["Dy", 0.02, -0.27, -2.92], ["O", 3.77, -1.13, 1.32], ["O", -3.77, 1.13, -1.32], ["O", -1.32, 3.77, -1.13], ["O", 1.32, -3.77, 1.13]], "+4, not settled": [["O", -1.18, 1.29, 0.79], ["O", 1.18, -1.3, -0.8], ["O", 1.32, 0.84, 1.16], ["O", -1.33, -0.84, -1.17], ["O", -0.86, -1.17, 1.31], ["O", 0.87, 1.17, -1.32], ["Dy", -0.02, 0.27, 2.86], ["Dy", 0.02, -0.27, -2.86], ["Dy", -0.29, -2.87, -0.02], ["Dy", 0.29, 2.87, 0.02], ["Dy", 2.9, 0.04, -0.28], ["Dy", -2.9, -0.04, 0.27], ["O", -1.31, 3.76, -1.14], ["O", 1.31, -3.76, 1.14], ["O", 3.76, -1.14, 1.32], ["O", -3.76, 1.14, -1.32]], "+3": [["O", -1.0, 1.09, -1.13], ["O", 1.0, -1.09, -1.13], ["O", 1.23, 1.12, 0.95], ["O", -1.24, -1.12, 0.96], ["O", 1.39, -1.55, 1.73], ["O", -1.39, 1.55, 1.73], ["Dy", 0.0, 0.0, 2.74], ["Dy", -2.87, 0.38, 0.26], ["Dy", 2.87, -0.38, 0.26], ["Dy", 0.11, -2.9, 0.3], ["Dy", -0.11, 2.9, 0.3], ["Dy", 0.0, 0.0, -2.98], ["O", -3.83, -1.28, -0.78], ["O", 3.83, 1.29, -0.78], ["O", -1.32, -3.7, -1.24], ["O", 1.32, 3.7, -1.24]], "+2": [["O", 0.92, 1.2, -1.39], ["O", -0.92, -1.2, 1.39], ["O", -1.25, 1.51, 1.07], ["O", 1.25, -1.51, -1.07], ["O", -1.5, -1.08, -1.29], ["O", 1.49, 1.08, 1.29], ["Dy", 2.77, -0.01, -0.3], ["Dy", -2.77, 0.01, 0.3], ["Dy", 0.01, 0.35, 2.82], ["Dy", -0.01, -0.35, -2.82], ["Dy", -0.3, -2.83, -0.06], ["Dy", 0.3, 2.83, 0.05], ["O", 1.15, -1.29, 3.73], ["O", 1.3, -3.73, 1.14], ["O", -1.15, 1.29, -3.73], ["O", -1.3, 3.73, -1.14]], "+1": [["O", -1.26, 1.52, 1.09], ["O", 1.26, -1.52, -1.09], ["O", 1.09, 1.26, -1.52], ["O", -1.09, -1.26, 1.52], ["O", -1.52, -1.09, -1.26], ["O", 1.52, 1.09, 1.26], ["Dy", -0.01, 0.33, 2.76], ["Dy", 0.01, -0.33, -2.76], ["Dy", 2.76, 0.01, -0.33], ["Dy", -2.76, -0.01, 0.33], ["Dy", -0.33, -2.76, -0.01], ["Dy", 0.33, 2.76, 0.01], ["O", -3.72, 1.15, -1.29], ["O", 3.72, -1.15, 1.29], ["O", -1.29, 3.72, -1.15], ["O", 1.29, -3.72, 1.15]], "0": [["O", 1.25, -1.55, -1.16], ["O", 1.54, 1.17, 1.26], ["O", 1.15, 1.27, -1.56], ["O", -1.57, -1.16, -1.25], ["O", -1.28, 1.57, 1.17], ["O", -1.19, -1.26, 1.57], ["Dy", 2.7, -0.01, -0.32], ["Dy", -0.34, -2.7, 0.02], ["Dy", -0.02, -0.32, -2.7], ["Dy", 0.31, 2.71, -0.01], ["Dy", 0.0, 0.32, 2.71], ["Dy", -2.72, 0.01, 0.33], ["O", 3.71, -1.15, 1.3], ["O", 1.28, -3.72, 1.16], ["O", -1.17, 1.3, -3.72], ["O", 1.14, -1.29, 3.73]], "-1": [["O", 0.6, 1.17, 1.31], ["O", 0.6, -1.21, -1.28], ["Dy", 2.41, -0.04, 0.03], ["O", -1.83, 1.53, -1.28], ["Dy", -0.71, 0.01, -2.66], ["Dy", -0.7, -0.09, 2.69], ["O", -1.85, -1.6, 1.33], ["Dy", -0.72, 2.69, 0.33], ["Dy", -0.71, -2.72, -0.27], ["Dy", -3.01, -0.03, 0.03], ["O", -2.23, -1.41, -1.6], ["O", -2.23, 1.35, 1.65], ["O", 3.17, 1.35, -1.63], ["O", 3.18, -1.42, 1.68], ["O", 0.78, 1.35, -3.72], ["Dy", 1.92, 2.3, 2.7]]}}}, "notes": {"on all the methods": ["Charges from +6 to −2 were calculated, in a supercell of 80 atoms whose images lie 10.6 Å apart. There, at one mean-value k-point, away from Γ, VASP relaxed 162 defect structures with PBEsol, and then, with r²SCAN, the best at each charge that the defect held. A relaxation stops, often at its first step in the second functional, once it is predicted to gain under 4 meV more in the first or 8 meV in the second (16 after its first step), and that gain is counted. One that runs out of steps may have up to 50 meV left. The size correction (after Kumagai and Oba) uses a static permittivity of 12.7. Of the structures in PBEsol, 88 began from random places, at charges of +5, +4, +3, +2, +1, 0, −1 and −2. Where PBEsol left other forms near the best there, the lowest few were relaxed in r²SCAN too. Last, nine in PBEsol began from the best structure of a nearby charge. That stage, with its finds carried to nearby charges, lowered the first supercell's own state by 0.32 eV at +3 and 0.13 eV at 0. Its best at +6 was so far from stable in PBEsol that it was taken no further.", "With r²SCAN, VASP also ran the states that are stable or nearly so in a larger supercell, of 160 atoms whose images lie 15.0 Å apart, but not every run there finished and came to rest. So they all keep the first cell's energies.", "Only its likeliest places and some random ones were calculated, so a lower one may have been missed.", "A guest that takes a host atom's site, and leaves that atom between the others, can count as this defect too, but the search often misses such forms. The values aren't compared with those of the two as separate defects, which may cost less.", "Only the nearest neighbours are listed, so longer bonds may be left out.", "Every value leaves out spin–orbit coupling, which in r²SCAN narrows the host's gap by 0.02 eV (0%).", "The host was relaxed with its symmetry kept. On a coarser k-mesh that both codes took, VASP's gap with the supercell's PAW files differs from our DFT code's in HSE06 by +0.041 eV (+0.7%), and in DD-RSH-CAM by +0.044 eV (+0.7%). The conduction-band bottom is set by our DFT code's gap, so depths below it from VASP's cells would change by as much against VASP's own.", "DD-RSH-CAM's share of exact exchange comes from the electronic permittivity in r²SCAN, and wasn't made self-consistent. Fitted to the screening in the random-phase approximation on r²SCAN's bands, its inverse range is 1.41 Å⁻¹.", "The search can still miss a lower structure. In 91 settled defects of a random sample, twelve further random starting structures at each charge that they held lowered the least energy at some Fermi level by over 0.1 eV in 11, in r²SCAN's first supercell. The median of those falls was 0.4 eV (17% of the gap), and the largest 1.9 eV. Counting unstable charges too, 27 of 424 states fell by over 0.1 eV. This record's values include no such further random structures.", "Our DFT code ran the hybrids, and any G₀W₀, on VASP's lattice, where its own r²SCAN has this crystal under a pressure of 3.3 GPa. ", "At a charge of +3 and 0, the stage with random starts replaced the search's earlier state, for a gain of under 0.5 eV. That earlier state didn't go on to any larger supercell or hybrid, where it could be the lower. ", "To scale any error here, 0.1 eV is 1.8% of this crystal's gap in HSE06. The tests and other runs of ours that the methods' notes cite mostly used earlier builds of the programs."], "on r²SCAN": ["Aligned by the mean electrostatic potential, HSE06's valence-band top lies 0.75 eV below r²SCAN's, and its conduction-band bottom 0.18 eV above r²SCAN's, whose gap is 4.52 eV with the supercell's settings. The 4f electrons of Dy are held in the core, so any band edge, level or trapping that they would bring is left out. Unless it is said below, a deep level stays put while those edges move, so its depth changes by that edge's shift.", "At a charge of +2, with four unpaired electrons and 88% of the atoms' spin on one Fe, it has 6 O at 2.06 to 2.25 Å. At a charge of +1, with three unpaired electrons and 88% of the atoms' spin on one Fe, it has 6 O at 2.25 Å. At a charge of +4, with two unpaired electrons and 94% of the atoms' spin on one Fe, it has 6 O at 1.92 to 1.97 Å. At a charge of 0, with two unpaired electrons and 84% of the atoms' spin on one Fe, it has 6 O at 2.30 to 2.34 Å and 6 Dy at 2.73 Å.", "At a charge of −2 it or the atoms near it can rearrange, but the best such structure that was found misses being stable by 0.21 eV where it comes nearest: it has 2 O at 1.88 Å.", "Of that relaxation, 0.34 eV is the correction for the cell's size, mostly for the ions' polarisation beyond it. The motion and its forces are only those within the cell. By the forces that set off that motion, the phonons' mean energy is 50 meV, and so the Huang–Rhys factor is 19. That makes the band 0.51 eV wide at half its height in the cold, and 0.59 eV at 300 K. The two states' parabolas cross 1.0 eV up, which is the classical barrier to capture without light. Any error in HSE06's gap passes into these energies. Stiff modes rule the phonons' mean energy, so the Huang–Rhys factor is a lower bound. This isn't the light of a transition within Fe's own d or f shells, which wasn't calculated. The hole is taken from its band's edge, though by this method it first traps itself in this crystal, by 0.48 eV, which would lower the zero-phonon line by as much. In our tests of an earlier version of this method in GaN, emission peaks were 0.15 to 0.9 eV too low, or 4 to 26% of its gap.", "Where Fe has a partly filled d or f shell, its levels are less sure, since r²SCAN misplaces such a shell. The spin isn't settled, since with four unpaired electrons the charge of +4 lies only about 0.01 eV higher than with two. That near the valence-band top, and at so high a charge, (+5/+4) may not lie in the gap at all, given the error of the correction for the cell's size. At a charge of +5 the correction for the cell's size is 3.6 eV. It takes the charge as a point, and hasn't been tested here at so high a charge, so what rests on that state is less sure than usual.", "With the Fermi level less than 1.70 eV above the valence-band top its energy is below zero, so it would form until it had pushed the Fermi level back.", "The size correction reaches 3.6 eV, so the energy at a charge of +5, +4 and +3 is less sure. The level (+5/+4) lies inside r²SCAN's own valence band, and would leave the gap if it moved with that edge to HSE06's. The level (+4/+3) lies inside r²SCAN's own valence band, and would leave the gap if it moved with that edge to HSE06's. By this method, the last hole at a charge of +5 and +4 is bound hardly more deeply, if at all, than one that traps itself in the perfect crystal, which gains 0.48 eV with its self-interaction avoided. So it may belong or pass to the host, and those charges may not be stable. The charge +4 is stable by only 0.11 eV, which is within this method's error, so it may not be stable at all. Its structure at a charge of +5 and −1 isn't described here, and may differ by bonds that are broken or made. HSE06 often makes so wide a gap too narrow, by a few tenths of an eV or, in the widest, by over 2 eV, so levels may lie further from one edge or both than is given, and one just inside the true gap may be missed. The edges' error also passes into the formation energies of charged states, and of those with a shallow or localised carrier.", "The chemical potentials rest on energies at 0 K in r²SCAN, by our DFT code, of the elements, the host and any competing phases, each relaxed within its symmetry and searched for lower magnetic states in small cells. Those phases were picked from lists of known and predicted crystals by earlier calculations and learned potentials' estimates, so one may have been missed. Unmeasured cells that seem to be only the host with a little of the guest weren't counted.", "In our DFT code's runs too the 4f electrons of Dy were held in the core, which can put a potential that is counted from the metal some tenths of an eV off."], "on HSE06": ["Our DFT code then relaxed the perfect cell and 17 of the defect's structures in HSE06, on the same lattice. The perfect cell's atoms hardly moved. The valence-band top and the gap of 5.46 eV are HSE06's by our DFT code for the crystal's own cell, whose atoms were relaxed likewise, but on a k-mesh and with its symmetry kept. That widened the gap by 0.01 eV. The 4f electrons of Dy are held in the core, so any band edge, level or trapping that they would bring is left out.", "At each structure's end our DFT code searched for a lower electronic state, with the net spin free. The atoms were held in that search, so it can miss a state that is lower only once they have moved. At a charge of −2 the state that counts is that search's, with opposed moments and no net spin, and lies 0.35 eV below the state with no net spin from which the search began, which is part of its gain on relaxing.", "At a charge of +4 the defect was also relaxed from the structure and spin that it has in DD-RSH-CAM, which gave no clearly lower state that it holds tightly. At a charge of −2 the defect was also relaxed from the structure and spin that it has in DD-RSH-CAM, which gave no clearly lower state that it holds tightly. At a charge of −1 the defect was also relaxed from the structure and spin that it has in DD-RSH-CAM, which gave no clearly lower state that it holds tightly.", "As the Fermi level rises through the gap, the defect's charge goes from +3 to +2, then +1, then 0, then −1. (+3/+2) lies 1.72 eV above the valence-band top and 3.74 eV below the conduction-band bottom. (+2/+1) lies 3.04 eV above the valence-band top and 2.42 eV below the conduction-band bottom. (+1/0) lies 4.88 eV above the valence-band top and 0.58 eV below the conduction-band bottom. (0/−1) lies 5.36 eV above the valence-band top and 0.11 eV below the conduction-band bottom.", "At a charge of +2, with four unpaired electrons and 88% of the atoms' spin on one Fe, it has 6 O at 2.06 to 2.24 Å. At a charge of +3, with five unpaired electrons and 79% of the atoms' spin on one Fe, it has 4 O at 1.84 to 1.91 Å. At a charge of +1, with three unpaired electrons and 93% of the atoms' spin on one Fe, it has 6 O at 2.26 Å. At a charge of 0, with two unpaired electrons and 84% of the atoms' spin on one Fe, it has 6 O at 2.33 Å and 6 Dy at 2.73 Å. At a charge of −1, with one unpaired electron and 64% of the atoms' spin on one Fe, it has 2 O at 1.98 Å.", "The defect's own relaxation in HSE06 gained 0.04 eV at +5, 0.03 eV at +4, 0.02 eV at +3, 0.01 eV at +2, 0.01 eV at +1, 0.01 eV at 0, 0.13 eV at −1 and 0.37 eV at −2.", "At a charge of +1 the defect can capture a hole from the valence-band top, which frees 3.04 eV. The atoms then move, by 2.9 amu^½ Å in mass-weighted distance, and give 1.07 eV to phonons, so the emission peaks at 1.97 eV. Of that relaxation, 0.35 eV is the correction for the cell's size, mostly for the ions' polarisation beyond it. The motion and its forces are only those within the cell. By the forces that set off that motion, the phonons' mean energy is 53 meV, and so the Huang–Rhys factor is 20. That makes the band 0.56 eV wide at half its height in the cold, and 0.64 eV at 300 K. The two states' parabolas cross 0.91 eV up, which is the classical barrier to capture without light. Any error in HSE06's gap passes into these energies. Stiff modes rule the phonons' mean energy, so the Huang–Rhys factor is a lower bound. This isn't the light of a transition within Fe's own d or f shells, which wasn't calculated. This hybrid's light, as it's calculated here, wasn't checked against measurement.", "Where Fe has a partly filled d or f shell, its levels are less sure, since its starting structures and spins come from semilocal functionals, and a hybrid too can misplace such a shell.", "The level (0/−1) lies so near the conduction-band bottom that the charge −1 may not be stable. HSE06 often makes so wide a gap too narrow, by a few tenths of an eV or, in the widest, by over 2 eV, so levels may lie further from one edge or both than is given, and one just inside the true gap may be missed."], "on DD-RSH-CAM": ["Our DFT code then relaxed the perfect cell and 16 of the defect's structures in DD-RSH-CAM, on the same lattice. The perfect cell's atoms hardly moved. The valence-band top and the gap of 6.73 eV are DD-RSH-CAM's by our DFT code for the crystal's own cell, whose atoms were relaxed likewise, but on a k-mesh and with its symmetry kept. That narrowed the gap by 0.01 eV. The 4f electrons of Dy are held in the core, so any band edge, level or trapping that they would bring is left out. DD-RSH-CAM's share of exact exchange falls from 100% at short range to 25% at long range, which is the inverse of the crystal's electronic permittivity, and is half way between at 0.3 Å.", "At each structure's end our DFT code searched for a lower electronic state, with the net spin free. The atoms were held in that search, so it can miss a state that is lower only once they have moved. At a charge of +4 the state that counts is that search's, with four unpaired electrons, and lies 1.34 eV below the state with two unpaired electrons from which the search began, which is part of its gain on relaxing. At a charge of −2 the state that counts is that search's, with four unpaired electrons, and lies 2.09 eV below the state with no net spin from which the search began, which is part of its gain on relaxing.", "At a charge of +4 the defect was also relaxed from the structure and spin that it has in HSE06, which gave no clearly lower state that it holds tightly. At a charge of −1 the defect was also relaxed from the structure and spin that it has in HSE06, which gave no clearly lower state that it holds tightly.", "As the Fermi level rises through the gap, the defect's charge goes from +4 to +3, then +2, then +1, then 0, then −1. (+4/+3) lies 0.22 eV above the valence-band top and 6.51 eV below the conduction-band bottom. (+3/+2) lies 2.90 eV above the valence-band top and 3.83 eV below the conduction-band bottom. (+2/+1) lies 4.85 eV above the valence-band top and 1.87 eV below the conduction-band bottom. (+1/0) lies 6.00 eV above the valence-band top and 0.72 eV below the conduction-band bottom. (0/−1) lies 6.53 eV above the valence-band top and 0.20 eV below the conduction-band bottom.", "That puts (+5/+4) 5.26 eV, (+4/+3) 5.04 eV, (+3/+2) 3.41 eV, (+2/+1) 2.59 eV, (+1/0) 0.93 eV and (0/−1) 0.22 eV below HSE06's conduction-band bottom.", "At a charge of +2, with four unpaired electrons and 91% of the atoms' spin on one Fe, it has 6 O at 2.07 to 2.23 Å. At a charge of +3, with five unpaired electrons and 84% of the atoms' spin on one Fe, it has 4 O at 1.84 to 1.90 Å. At a charge of +1, with three unpaired electrons and 93% of the atoms' spin on one Fe, it has 6 O at 2.27 Å. At a charge of +4, with four unpaired electrons and 76% of the atoms' spin on one Fe, it has 6 O at 1.98 to 2.17 Å. At a charge of 0, with two unpaired electrons and 76% of the atoms' spin on one Fe, it has 6 O at 2.26 to 2.38 Å and 3 Dy at 2.70 Å.", "The defect's own relaxation in DD-RSH-CAM gained 0.02 eV at +5, 1.39 eV at +4, 0.04 eV at +3, 0.03 eV at +2, 0.01 eV at +1, 0.29 eV at 0, 0.46 eV at −1 and 2.38 eV at −2.", "At a charge of +3 the defect can capture an electron from the conduction-band bottom, which frees 3.83 eV. The atoms then rearrange, by 28.8 amu^½ Å in mass-weighted distance, and give 1.45 eV to phonons, so the emission peaks at 2.38 eV. Of that relaxation, 0.37 eV is the correction for the cell's size, mostly for the ions' polarisation beyond it. The motion and its forces are only those within the cell. An atom moves by 1.5 Å or more, even to the nearest copy of the final structure. Any error in DD-RSH-CAM's gap passes into these energies. One pair of parabolas doesn't describe so long a move, so the phonons' energy, the Huang–Rhys factor and the barrier can't be trusted. This isn't the light of a transition within Fe's own d or f shells, which wasn't calculated. This hybrid's light, as it's calculated here, wasn't checked against measurement.", "Where Fe has a partly filled d or f shell, its levels are less sure, since its starting structures and spins come from semilocal functionals, and a hybrid too can misplace such a shell. That near the valence-band top, and at so high a charge, (+4/+3) may not lie in the gap at all, given the error of the correction for the cell's size.", "In the study in r²SCAN, the last hole at a charge of +4 is bound hardly more deeply, if at all, than one that traps itself in the perfect crystal, which gains 0.48 eV with its self-interaction avoided. So it may belong or pass to the host, and that charge may not be stable. In our tests on oxides of Zn, Cd or main-group metals, DD-RSH-CAM's gap was usually wider than the measured one, in nine of them by 0.7 eV on average. So this gap may be too wide, and levels may lie nearer one edge or both than is given.", "The search can miss holes that are trapped on separate anions, and the hybrid was given a further start for them only where its notes say so, on one choice of atoms. So a state with several holes may lie lower than any here, by some tenths of an eV or more, which would move or add levels on the valence band's side."]}, "run_times": ["HSE06 single point, with a search for lower states, in our DFT code, 2 runs (80 to 81 atoms): 390 to 1,209 s each on 8 vCPUs (AMD EPYC).", "HSE06 relaxation, with a search for lower states, in our DFT code, 18 runs (80 to 81 atoms): 262 to 9,292 s each on 8 vCPUs (AMD EPYC, Intel Xeon).", "HSE06 band edges of the host in our DFT code (40 atoms): 62 s on 16 vCPUs (AMD EPYC).", "HSE06 relaxation of the host's own cell in our DFT code (40 atoms): 125 s on 8 vCPUs (AMD EPYC).", "HSE06 band edges of the host in our DFT code (40 atoms): 200 s on 8 vCPUs (Intel Xeon).", "DD-RSH-CAM single point, with a search for lower states, in our DFT code, 2 runs (80 to 81 atoms): 574 to 1,833 s each on 8 vCPUs (AMD EPYC).", "DD-RSH-CAM relaxation, with a search for lower states, in our DFT code, 18 runs (80 to 81 atoms): 232 to 21,467 s each on 8 vCPUs (AMD EPYC, Intel Xeon).", "DD-RSH-CAM band edges of the host in our DFT code (40 atoms): 78 s on 16 vCPUs (AMD EPYC).", "DD-RSH-CAM relaxation of the host's own cell in our DFT code (40 atoms): 244 s on 8 vCPUs (AMD EPYC).", "DD-RSH-CAM band edges of the host in our DFT code (40 atoms): 572 s on 8 vCPUs (Intel Xeon).", "HSE06 single point of a reference in our DFT code (1 atoms): 72 s on 8 vCPUs (AMD EPYC).", "r²SCAN single point, with a search for lower states, in our DFT code, 8 runs (80 to 81 atoms): 59 to 344 s each on 8 vCPUs (AMD EPYC, Intel Xeon).", "r²SCAN single point of a reference in our DFT code (1 atoms): 8 s on 8 vCPUs (AMD EPYC)."]}